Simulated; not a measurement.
{"formula": "C20H14N2O2", "space_group": "P-1", "property": "point defect", "of": {"defect": "F on O's site", "site": ["O", "2i", 0.4129, 0.4714, 0.7319]}, "method": {"name": "HSE06 supercell at one k-point, with the atoms held where r²SCAN+rVV10 left them after a search in PBEsol, and corrected for its size", "program": "VASP 6.6.1, with our DFT code for the band gap and the permittivities, and pydefect 0.10.1 for the correction"}, "notes": ["Only the nearest neighbours are listed, so longer bonds may be left out."], "caution": "Some of these results are doubtful; see the notes after them.", "structure": {"cell": {"a": 5.79, "b": 8.641, "c": 14.872, "alpha": 74.18, "beta": 80.84, "gamma": 81.81}, "sites": [["C", "2i", 0.0065, 0.2433, 0.3173], ["C", "2i", 0.0254, 0.8387, 0.7533], ["C", "2i", 0.0552, 0.7647, 0.5233], ["C", "2i", 0.0635, 0.0219, 0.8786], ["C", "2i", 0.0952, 0.2975, 0.6312], ["C", "2i", 0.1114, 0.778, 0.358], ["C", "2i", 0.1157, 0.505, 0.1361], ["C", "2i", 0.1424, 0.0494, 0.1144], ["C", "2i", 0.148, 0.3171, 0.465], ["C", "2i", 0.1588, 0.1403, 0.1761], ["C", "2i", 0.173, 0.361, 0.3027], ["C", "2i", 0.1853, 0.8109, 0.4336], ["C", "2i", 0.1838, 0.6095, 0.0504], ["C", "2i", 0.2246, 0.3434, 0.5443], ["C", "2i", 0.2288, 0.9181, 0.7445], ["C", "2i", 0.251, 0.4678, 0.2112], ["C", "2i", 0.2479, 1.005, 0.8093], ["C", "2i", 0.3926, 0.6803, 0.0374], ["C", "2i", 0.4557, 0.548, 0.1982], ["C", "2i", 0.4736, 0.3493, 0.8894], ["H", "2i", 0.0478, 0.5481, 0.8533], ["H", "2i", 0.0757, 0.095, 0.9261], ["H", "2i", 0.0748, 0.6371, -0.0059], ["H", "2i", 0.1509, 0.3216, 0.6918], ["H", "2i", 0.2103, 0.8127, 0.2886], ["H", "2i", 0.2901, 0.0308, 0.0623], ["H", "2i", 0.3198, 0.1931, 0.1723], ["H", "2i", 0.3393, 0.8742, 0.4252], ["H", "2i", 0.3132, 0.293, 0.8974], ["H", "2i", 0.3393, 0.8782, 0.6265], ["H", "2i", 0.3814, 0.4043, 0.5348], ["H", "2i", 0.4048, 0.0656, 0.8002], ["H", "2i", 0.4481, 0.7608, 0.9699], ["H", "2i", 0.5105, 0.5276, 0.6731], ["O", "2i", 0.4129, 0.4714, 0.7319], ["O", "2i", 0.4048, 0.9165, 0.674], ["N", "2i", 0.1132, 0.805, 0.5981], ["N", "2i", 0.2521, 0.3814, 0.3771]], "relaxed_in": "r²SCAN+rVV10", "starting_structure": "a measured one from the Crystallography Open Database"}, "values": {"host_band_gap_eV": 2.61, "stable_charges": [1, 0], "further_charges_may_be_stable": true, "transition_levels": [{"charges": "+1/0", "above_valence_band_eV": null, "below_conduction_band_eV": null}]}, "ground_state": {"method": "r²SCAN+rVV10", "program": "our DFT code", "energy_above_hull_meV_per_atom": 206, "magnetic_order": "none"}, "notes_on_the_results": {"notes": ["Charges from +1 to −1 were calculated, in a supercell of 152 atoms whose images lie 9.7 Å apart. There, at one mean-value k-point, away from Γ, VASP relaxed ten defect structures with PBEsol, and then, with r²SCAN+rVV10, the best at each charge that the defect held. A relaxation stops, often at its first step in the second functional, once it is predicted to gain under 4 meV more in the first or 8 meV in the second, and that gain is counted. One that runs out of steps may have up to 50 meV left. The size correction (after Kumagai and Oba) uses a static permittivity of 2.7 to 4.7 by axis. Of two sites it is on the one that is lowest at a charge of +1, by 0.00 eV in PBEsol. Its other charges were started only there, and on another site its levels may differ.", "VASP then ran HSE06 on three of the defect's structures and on the perfect cell, with the atoms held. Those are the states that were stable in r²SCAN or might become so, and the hybrid hasn't tested any other charge. The valence-band top is the perfect cell's highest level, moved by r²SCAN's step from its k-point to the true top, and the gap of 2.6 eV is HSE06's by our DFT code.", "A carrier that is widely spread in r²SCAN isn't shown to be localised in the hybrid. In so small a cell its exchange with itself and the size correction then make its level too deep, so that isn't settled.", "As the Fermi level rises through the gap, the defect's charge goes from +1 to 0. (+1/0) isn't settled, and came out 1.26 eV above the valence-band top and 1.35 eV below the conduction-band bottom. No negative state was found to be stable in the gap (though the crossing (0/−1) lies only 0.30 eV inside the conduction band).", "Counting from the valence-band top, the study from r²SCAN+rVV10's energies, in the same gap, has (+1/0) at 1.55 eV.", "At a charge of +1, it has 1 C at 1.37 Å, where O had 1 H at 1.00 Å and 1 C at 1.34 Å (of which 1 H is now 1.96 Å away), and one H atom has moved 1.0 Å away from the defect's site. At a charge of 0, with one unpaired electron and 59% of the atoms' spin on two N and one C, it has 1 C at 1.38 Å, where O had 1 H at 1.00 Å and 1 C at 1.34 Å (of which 1 H is now 2.00 Å away), and lies 0.3 Å off the site, and one H atom has moved 0.9 Å away from the defect's site.", "At a charge of −1 the extra electrons spread widely from each of the search's usual starting structures that settled in PBEsol, whose conduction band lies too low. So three distorted starting structures were relaxed again at a k-point where that band lies 0.09 eV higher. None gave a settled structure with those electrons localised in the gap. A DX centre isn't ruled out.", "HSE06 often makes so wide a gap too narrow, by a few tenths of an eV or, in the widest, by over 2 eV, so levels may lie further from one edge or both than is given, and one just inside the true gap may be missed.", "The remaining notes are on the crystal's structure and ground state.", "In our tests on crystals of molecules, so narrow a gap in r²SCAN+rVV10 was typically 25 to 40% narrower than HSE06's, which may itself be too narrow."], "on_the_method": {"known_error": "Twenty donors' levels were 0.13 eV from measured ones on average, but the eight deeper than 0.1 eV were 0.3 off and the worst 1.2."}}, "run_times": {"this_property": ["Our DFT code, r²SCAN single point, 2 runs (76 atoms): 13 s (18 k-points) and 25 s (64 k-points) on 16 vCPUs (Intel Xeon).", "Our DFT code, r²SCAN single point with band energies, 3 runs (76 atoms): from 19 s (30 k-points, bands at 4 k-points) to 38 s (18 k-points, bands at 70 k-points) on 16 vCPUs (Intel Xeon), summing to 79 s.", "Our DFT code, HSE06 single point with band energies (76 atoms, 18 k-points, bands at 4 k-points): 6.3 min on 32 vCPUs (Intel Xeon).", "Our DFT code, r²SCAN DFPT Γ-point phonons, permittivity and Born charges with their ground state (76 atoms, 24 k-points, further k-points of its own for the field's response): 4.9 min on 16 vCPUs (Intel Xeon).", "pydefect, finite-size charge corrections, 12 runs: 2 to 4 s each on 4 vCPUs, summing to 29 s.", "Its runs, timed or not, include those on the perfect crystal, and the semilocal search for the defect's structures."]}}